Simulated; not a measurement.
{"formula": "Sc3Fe2Ga6", "space_group": "Pnma", "property": "altermagnetism and spin splitting", "method": {"name": "r²SCAN", "program": "dft", "known_error": "Its classing of a given order agreed with a second analysis for all 137 antiferromagnets in our tests, so it is as sure as the calculated order and structure."}, "notes": ["The remaining notes are on the crystal's structure and ground state.", "r²SCAN puts the magnetic metals Cr, Fe and Co too low in energy beside many of their compounds, so one that has been made can seem unstable, most of all where that element is among its competing phases.", "r²SCAN can give a metal moments that are too large, or that the real one lacks, and can choose the wrong order."], "caution": "The crystal's structure or ground state is in some doubt; see the notes after the results.", "values": {"is_altermagnet": false, "largest_spin_moment_within_a_sphere_μB": 2.53, "best_other_order_less_best_altermagnet_meV_per_magnetic_atom": -12}, "structure": {"cell": {"a": 8.031, "b": 8.429, "c": 10.507}, "sites": [["Sc", "4c", 0.0466, 0.25, 0.0675], ["Sc", "8d", 0.0693, 0.5533, 0.6415], ["Fe", "4c", 0.1441, 0.25, 0.7587], ["Fe", "4c", 0.1847, 0.25, 0.5235], ["Ga", "4c", 0.2217, 0.25, 0.2892], ["Ga", "4c", 0.3973, 0.25, 0.9161], ["Ga", "8d", 0.1086, 0.5892, 0.1529], ["Ga", "8d", 0.2048, 0.0049, 0.9146]], "relaxed_in": "r²SCAN", "starting_structure": "a measured one from the Crystallography Open Database"}, "ground_state": {"method": "r²SCAN", "program": "dft", "energy_above_hull_meV_per_atom": 31, "magnetic_order": "antiferromagnetic"}, "notes_on_the_results": {"notes": ["In the calculated order, spins are parallel out to 2.49 Å, and opposed in all of the Fe1–Fe1 pairs at 4.02 Å and in all of the Fe1–Fe2 pairs at 4.34 Å. An element's sites are numbered as they come in the structure. The real crystal's pattern can be another.", "It isn't an altermagnet, since a translation takes one spin's atoms to the other's, which makes the two spins' bands the same at every k-point. Of the orders that were searched, the best altermagnet lies 12 meV per Fe higher. That compares the best order of each sort on the structure and k-points of the search's rougher runs, and so leaves out what each gains by relaxing.", "The remaining notes are on the crystal's structure and ground state.", "In its magnetic order, a distortion shifts atoms by up to 0.02 Å, which is averaged out in the structure that is given."]}}